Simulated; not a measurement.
{"formula": "Zr2CoSi", "space_group": "Amm2", "property": "relaxed structure and formation energy", "method": {"name": "r²SCAN", "program": "dft", "known_error": "On magnetic metals in our tests, it missed measured formation enthalpies by 0.08 eV per atom and volumes by 2% on average. Its competing phases and elements may have used any of our builds. Put on one zero, their energies agreed within 0.13 meV per atom in nine of ten, but about one magnetic run in fifty ended in another state."}, "notes": ["A learned potential took the relaxation's first steps, and DFT finished it. No distortion of lower symmetry was looked for, except any that an order of spins or orbitals brings, so the crystal may be unstable against one.", "The hull is built from a list of measured and predicted phases of these elements, in the same method. Most of those were relaxed by a learned potential and then loosely by DFT, which in a few left the potential's cell as it was.", "In our tests the cohesive energies of 22 transition metals missed by 0.4 eV per atom on average, and a compound carries its elements' errors in proportion.", "The states at the Fermi level are averaged over about 0.1 eV.", "A label such as Zr1 counts that element's sites, in the structure's order.", "The formation energy is relative to ω-Zr (lower in r²SCAN than its usual form), ferromagnetic fcc Co (lower in r²SCAN than its usual form) and diamond Si.", "r²SCAN puts the magnetic metals Cr, Fe and Co too low in energy beside many of their compounds, so one that has been made can seem unstable, most of all where that element is among its competing phases. In our tests, the formation energies of CoSb, Co₂P, Zr₂Co, HfCo₂, FeGe, FeSi and Cr₃Si lay about 0.1 to 0.2 eV per atom above measured ones, but those of Pt's alloys with Cr or Fe (CrPt₃, FePt, FePt₃ and Fe₃Pt) lay about as far below.", "r²SCAN can give a metal moments that are too large, or that the real one lacks, and can choose the wrong order."], "values": {"formation_energy_eV_per_atom": -0.624, "energy_above_hull_meV_per_atom": 72, "cohesive_energy_eV_per_atom": 5.82, "band_gap_eV": 0.0, "states_at_fermi_level_per_eV_per_atom": 0.68, "unenhanced_sommerfeld_coefficient_mJ_per_K2_per_mol_of_atoms": 1.59, "density_g_per_cm3": 6.39, "volume_Å3_per_atom": 17.51, "magnetic_order": "antiferromagnetic", "kind_of_order_is_decided_in_this_method": true, "net_moment_μB_per_formula_unit": 0.0, "dimensions_of_bonding": 3, "is_polar": true, "nearest_neighbours_Å": {"Co–Si": 2.46, "Zr–Co": 2.72, "Zr–Si": 2.74}, "neighbours": {"Zr1": "4 Si at 2.74 Å, 3 Co (1 at 2.76 and 2 at 2.90 Å) and 8 Zr (4 at 3.40, 2 at 3.46 and 2 at 3.63 Å)", "Zr2": "4 Co at 2.72 Å, 3 Si (2 at 2.82 and 1 at 2.86 Å) and 8 Zr (4 at 3.40, 2 at 3.46 and 2 at 3.63 Å)", "Co": "2 Si at 2.46 Å (103° apart) and 7 Zr (4 at 2.72, 1 at 2.76 and 2 at 2.90 Å)", "Si": "2 Co at 2.46 Å (103° apart) and 7 Zr (4 at 2.74, 2 at 2.82 and 1 at 2.86 Å)"}, "shortest_distances_of_other_pairs_Å": {"Co–Co": 3.63, "Si–Si": 3.63}, "lowest_mixture_of_other_formulas": [{"formula": "Zr3Si2", "space_group": "P4/mbm", "share_of_atoms": 0.417, "formation_energy_eV_per_atom": -0.928, "structure_is_from": "the Materials Project"}, {"formula": "ZrCo", "space_group": "Pm-3m", "share_of_atoms": 0.333, "formation_energy_eV_per_atom": -0.318, "structure_is_from": "the Materials Project"}, {"formula": "ZrCoSi", "space_group": "Pnma", "share_of_atoms": 0.25, "formation_energy_eV_per_atom": -0.814, "structure_is_from": "the Materials Project"}], "energy_above_that_mixture_meV_per_atom": 72}, "structure": {"cell": {"a": 3.846, "b": 3.631, "c": 10.03}, "sites": [["Zr", "2a", 0, 0, 0], ["Zr", "2b", 0.5, 0, 0.2863], ["Co", "2a", 0, 0, 0.7251], ["Si", "2b", 0.5, 0, 0.5714]], "relaxed_in": "r²SCAN", "before_relaxation": {"source": "a calculated one from the Alexandria database", "space_group": "Amm2", "cell": {"a": 3.82, "b": 3.647, "c": 9.987}, "sites": [["Zr", "2a", 0, 0, 0], ["Zr", "2b", 0.5, 0, 0.289], ["Co", "2a", 0, 0, 0.7214], ["Si", "2b", 0.5, 0, 0.5727]]}}, "notes_on_the_results": {"notes": ["Another structure of this formula, one from OQMD in space group Pmc2_1, lies 2 meV per atom below the crystal, which counts as a tie, and has nearly the same volume."]}, "run_times": {"relaxation_and_ground_state": ["The learned potential PET-OMat, first guess at the structure, which DFT may not use (4 atoms): 8 s on 4 vCPUs (AMD EPYC).", "r²SCAN single point, 9 runs: from 7 s (4 atoms, 144 k-points, spin-polarised) to 29 s (8 atoms, 336 k-points, spin-polarised, light settings) on 4 vCPUs (AMD EPYC), summing to 2.5 min.", "r²SCAN single point, 3 runs (8 atoms, spin-polarised): from 14 s (378 k-points, light settings) to 19 s (768 k-points) on 16 vCPUs (AMD EPYC), summing to 47 s.", "r²SCAN relaxation, 4 runs (spin-polarised): from 14 s (8 atoms, 288 k-points, 5 steps) to 50 s (4 atoms, 3,300 k-points, 5 steps) on 16 vCPUs (AMD EPYC), summing to 1.8 min.", "r²SCAN single point with band energies (8 atoms, 768 k-points, bands at 286 k-points, spin-polarised): 36 s on 16 vCPUs (AMD EPYC).", "Together these used 62 vCPU-minutes."]}}